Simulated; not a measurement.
{"formula": "Mg3Rh2Ga2", "space_group": "R-3m", "property": "optical response and colour of a metal", "method": {"name": "r²SCAN", "program": "dft", "known_error": "In our tests on 21 metals, its reflectance near 633 nm missed the measured one by 4 percentage points in the median, but by 19 to 28 in copper, TiN and AuAl₂, and in an earlier test by 38 in VN."}, "notes": ["The spectrum is that of independent particles, without local fields or spin–orbit coupling. The free electrons' damping isn't calculated, but taken as 0.1 eV. The transitions between bands are smeared by 0.1 eV, and their lifetimes, which would smooth peaks and dips, are left out.", "A reflectance is a flat surface's at normal incidence, and the colour is that of its mirror reflection in daylight. They and ε are means over polarisations. The film is free-standing and has that mean ε, and the sunlight is AM1.5G. The sphere is far smaller than the wavelength, and a value for a range is a mean over photon energy.", "The lowest plasmon is taken as the first energy at which ε₁ rises through zero with an ε₂ under 2, or under 5 if that zero is sharp. The strongest peak of energy loss can lie far higher. Over 8 eV ε₁ often grazes zero, so the plasmon can be many eV wide, and another zero could have counted. Its energy hasn't been tested against measurement."], "values": {"unscreened_plasma_energy_of_free_electrons_eV": 5.23, "least_unscreened_plasma_energy_over_polarisations_eV": 3.04, "polarisation_of_plasmon_and_onset": "across c", "lowest_plasmon_eV": 14.81, "interband_onset_eV": null, "reflectance_percent": {"450 nm": 47, "550 nm": 52, "633 nm": 53, "650 nm": 54}, "permittivity_at_633_nm": {"ε1": 0.61, "ε2": 14}, "interband_ε2": {"0.5 eV": 64, "0.75 eV": 28, "1 eV": 18, "1.25 eV": 14, "1.5 eV": 11, "2 eV": 14, "3 eV": 11, "5 eV": 7.1}, "colour_CIELAB": {"L*": 77, "a*": 0, "b*": 5, "C*": 5}, "sunlight_absorbed_by_an_opaque_piece_percent": 40, "daylight_through_a_10_nm_film_percent": 33, "width_of_hyperbolic_range_eV": 0.0, "absorption_of_a_small_sphere_in_water_um2_per_um3": {"400 to 700 nm": 20, "700 to 1350 nm": 5.6}, "mean_interband_ε2_from_800_to_2500_nm": 23}, "structure": {"cell": {"a": 4.362, "c": 20.792}, "sites": [["Mg", "3a", 0, 0, 0], ["Mg", "6c", 0, 0, 0.135], ["Rh", "6c", 0, 0, 0.2694], ["Ga", "6c", 0, 0, 0.4]], "relaxed_in": "r²SCAN", "starting_structure": "a guess, made by putting other elements into another crystal's structure, and relaxing or resizing it with learned potentials"}, "ground_state": {"method": "r²SCAN", "program": "dft", "energy_above_hull_meV_per_atom": 0, "magnetic_order": "none"}, "notes_on_the_results": {"notes": ["The free electrons' plasma energy is 5.23 eV (6.0 across c and 3.0 along c). The plasmon is given for light polarised across c, where the crystal conducts best. That polarisation's ε₁ first rises through zero at 6.11 eV, but with an ε₂ of 5.1 that is too damped to count as a plasmon. The lowest zero that is sharp, or has little loss, is the plasmon at 14.81 eV.", "Up to 8 eV, the mean ε₂ of the transitions between bands has a local peak of 14 at 2.1 eV. For light polarised across c, the ε₂ of the transitions between bands is already over 1 at 0.3 eV, the lowest energy that is looked at, so no onset is given. A clear window, in which it stays under 1 just above the plasmon, is looked for only where the plasmon lies under 5 eV.", "At 633 nm, by axis, ε is −5.1 + 12i across c and 12 + 18i along c. Depending on the polarisation, it reflects 56% across c and 47% along c, a contrast of 9 points.", "The absorption of a small sphere of it in water has no strong, clear peak between 0.5 and 5 eV, but rises to 62 μm² per μm³ by 5 eV. The sphere's plasmon needs ε₁ near −3.5 and a small ε₂.", "From 0.71 eV to 3.21 eV, ε₁ is negative for one polarisation and positive for another, and that is the widest of several such stretches. But to count as hyperbolic it has to be larger in size than ε₂ in both, and no such range is 0.05 eV wide. Within that stretch it comes nearest at 1.54 eV, where ε is −11 + 13i across c and 10 + 12i along c."]}, "run_times": {"this_property": ["r²SCAN single point with independent-particle optics (7 atoms, 500 k-points, 92 bands, k·p interpolation between the k-points): 52 s on 4 vCPUs (AMD EPYC)."]}}